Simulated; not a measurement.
{"formula": "Mg3CrTa3N8", "space_group": "R-3m", "property": "refractive index and optical absorption", "method": {"name": "r²SCAN by independent particles, moved to HSE06's gap, without excitons, local fields, phonons or spin–orbit coupling", "program": "dft", "known_error": "We have no test on magnets, and in our tests on 54 other crystals with direct gaps over 1.2 eV, it missed the refractive index measured below the gap by 3% on average."}, "notes": ["HSE06 can open a false gap in a magnetic chalcogenide, pnictide or intermetallic compound of V, Cr, Fe, Co or Ni that is really a metal, or make a real gap far too wide: in one of our tests three times the measured one.", "The onsets share the error of HSE06's gap. In our tests on 44 magnetic insulators of 3d metals, HSE06 missed the measured gap, mostly an edge of absorption, by 0.7 eV on average, and was usually too wide.", "The remaining notes are on the crystal's structure and ground state.", "A non-collinear magnetic order, of which none was calculated, may be lower.", "r²SCAN can choose the wrong magnetic order, or give one to a crystal that really has none."], "caution": "Some of these results are doubtful; see the notes after them.", "structure": {"cell": {"a": 6.093, "c": 15.155}, "sites": [["Mg", "9d", 0.5, 0, 0.5], ["Cr", "3a", 0, 0, 0], ["Ta", "9e", 0.5, 0, 0], ["N", "6c", 0, 0, 0.2538], ["N", "18h", 0.1659, 0.8341, 0.0735]], "relaxed_in": "r²SCAN", "starting_structure": "a calculated one from the Alexandria database"}, "values": {"refractive_index_at_long_wavelengths": 2.97, "electronic_permittivity": 8.82, "refractive_index_at_589_nm": 3.27, "refractive_index_at_589_nm_by_polarisation": {"across c": 3.5, "along c": 2.78}, "birefringence_at_long_wavelengths": 0.589, "birefringence_at_589_nm": 0.743, "abbe_number": null, "onset_of_direct_absorption_at_1_per_μm_eV": 1.51, "onset_above_band_gap_eV": 0.07, "onset_of_direct_absorption_at_10_per_μm_eV": 1.97, "direct_absorption_at_589_nm_per_μm": 13, "efficiency_of_an_ideal_solar_cell_0.5_μm_thick_by_direct_absorption_percent": 30.1}, "ground_state": {"method": "r²SCAN", "program": "dft", "energy_above_hull_meV_per_atom": 83, "magnetic_order": "antiferromagnetic"}, "notes_on_the_results": {"notes": ["Every transition is moved up by 1.01 eV, which makes the least direct gap 1.49 eV, as in HSE06. The band gap in HSE06 is 1.44 eV, and without phonons nothing is absorbed between the two.", "The transition across r²SCAN's least direct gap is weak: its Kane energy 2|p|²/m is 0.29 eV, as a mean over polarisations (0.38 across c and 0.12 along c). That is summed over the 2 transitions within about 0.03 eV of the lowest. The first transition at that point whose mean Kane energy is 1 eV or more lies 1.84 eV higher.", "Some polarisation reaches 1 per μm at 1.49 eV, and at 1.75 eV all of them do, a spread of 0.26 eV. By axis, it is first reached at 1.51 eV across c and 1.57 eV along c.", "Up to 8 eV, the mean ε₂, smoothed by 0.1 eV, has peaks of 4.4 at 2.4 eV, 10 at 4.1 eV and 6.7 at 7.2 eV.", "Light of 589 nm lies above the direct gap, so the index there is the real part of a complex one, which we haven't tested and which can change fast with the wavelength. The mean index doesn't rise from 656 nm to 486, where it is 3.36 and 2.83, so it has no Abbe number.", "Sunlight (AM1.5G) offers 31.1 mA/cm² above the band gap of 1.44 eV, of which a film 500 nm thick on a mirror, with no reflection at its front, absorbs 28.6. With only the radiative loss of a perfect absorber with that gap, a film's efficiency would be 30.1%. That is as uncertain as the absorption near the edge.", "The shift exceeds the gap that it corrects, so the strength of the absorption near the edge is uncertain. Where that absorption is strong, the index is uncertain too, even at long wavelengths. In a magnet one shift for all transitions is crude, and those within an ion's own shell, which colour many such crystals, are missing.", "The order of its spins splits polarisations that the given structure makes alike, so the spread of the onsets is unsure, and the birefringence may owe something to that order.", "The remaining notes are on the crystal's structure and ground state.", "Without a U, the gap in r²SCAN of a compound with moments on an open d shell can be several times too narrow."]}, "run_times": {"this_property": ["HSE06 single point with band energies (30 atoms, 24 k-points, bands at 6 k-points, spin-polarised): 78 s on 16 vCPUs (AMD EPYC).", "r²SCAN single point with independent-particle optics (30 atoms, 256 k-points, 240 bands, k·p interpolation between the k-points, spin-polarised): 2.9 min on 16 vCPUs (AMD EPYC).", "r²SCAN single point with independent-particle optics (30 atoms, 256 k-points, 1 k-point for the optics, 74 empty bands, spin-polarised): 2.0 min on 16 vCPUs (AMD EPYC).", "Together these used 99 vCPU-minutes."]}}